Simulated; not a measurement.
{"formula": "MgFeGeO4", "space_group": "Imma", "property": "magnetic ground state among collinear orders", "method": {"name": "r²SCAN+U (U = 2.5 eV on Fe)", "program": "dft", "known_error": "On oxides and halides with a U in our tests, it told rightly whether a magnet has a net moment or is an antiferromagnet in 158 of 184, missed measured ordered moments by 0.3 μB on average, and gave an order to 10 of 11 that really have none. Its competing phases and elements may have used one too. Put on one zero, their energies agreed within 0.13 meV per atom in nine of ten, but about one magnetic run in fifty ended in another state."}, "notes": ["The moments are spins alone, and a site's is that within a sphere whose radius is about 0.4 of its atom's shortest bond.", "In our tests on oxides, the gap in r²SCAN with a U missed measured ones by 0.5 eV on average, and was about as often too wide as too narrow."], "caution": "Some of these results are doubtful; see the notes after them.", "structure": {"cell": {"a": 5.823, "b": 5.966, "c": 8.368}, "sites": [["Mg", "4a", 0, 0, 0], ["Fe", "4c", 0.25, 0.25, 0.25], ["Ge", "4e", 0, 0.25, 0.6248], ["O", "8h", 0, 0.0079, 0.7492], ["O", "8i", 0.2498, 0.25, 0.9971]], "relaxed_in": "r²SCAN+U (U = 2.5 eV on Fe)", "starting_structure": "a calculated one from the Alexandria database"}, "values": {"magnetic_order": "antiferromagnetic", "kind_of_order_is_decided_in_this_method": true, "net_moment_μB_per_formula_unit": 0.0, "site_moments_μB": {"Fe": [3.47, -3.47]}, "list_of_orders": [{"order": "the ground state's order (spins opposed in all of the Fe–Fe pairs at 2.92 Å, none at 5.13 Å and none at 5.97 Å)", "energy_meV_per_magnetic_atom": -13.8}, {"order": "spins opposed in all of the Fe–Fe pairs at 2.92 Å, half at 5.13 Å and all at 5.97 Å", "energy_meV_per_magnetic_atom": -12.6}, {"order": "spins opposed in half of the Fe–Fe pairs at 2.92 Å, half at 5.13 Å and all at 5.97 Å", "energy_meV_per_magnetic_atom": -10.1}, {"order": "spins opposed in half of the Fe–Fe pairs at 2.92 Å, half at 5.13 Å and none at 5.97 Å", "energy_meV_per_magnetic_atom": -7.5}, {"order": "parallel spins", "energy_meV_per_magnetic_atom": 0}]}, "ground_state": {"method": "r²SCAN+U", "program": "dft", "energy_above_hull_meV_per_atom": 0}, "notes_on_the_results": {"notes": ["By their coarse meshes of k-points, the list's energies can be several meV off.", "Spins are opposed in all of the Fe–Fe pairs at 2.91 Å. The spins form alternating (100) layers, 2.9 Å apart.", "This is the lowest state found from nine collinear starts. The list's distances and energies, per Fe, are from rougher runs with fewer k-points, on the structure relaxed from parallel spins. With the two compared states relaxed and with the full k-points, this state lies 14.0 meV per Fe below parallel spins. The list leaves out further states, from −7.4 up.", "The electrons with a U may settle in several states, and this is the lowest that a search found in this cell."]}}